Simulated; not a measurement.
{"formula": "C4H16B5NO11", "space_group": "P1", "property": "band gap", "method": {"name": "HSE06, without phonons or spin–orbit coupling, but for the values that name the coupling", "program": "dft", "known_error": "In our tests on crystals of molecules or rare-gas atoms, HSE06's gap was 2 to 4.6 eV narrower than our G₀W₀'s and 3.8 narrower than one measured band gap, though 0.3 above one edge of absorption."}, "values": {"band_gap_eV": 7.26, "gap_type": "direct", "valence_top_at": "Γ", "conduction_bottom_at": "Γ", "least_direct_gap_eV": 7.26, "band_gap_with_spin_orbit_eV": 7.26}, "structure": {"cell": {"a": 8.746, "b": 9.381, "c": 9.658, "alpha": 73.68, "beta": 74.71, "gamma": 62.94}, "sites": [["C", "1a", 0, 0, 0], ["C", "1a", 0.0453, 0.4421, 0.7784], ["C", "1a", 0.0274, 0.7152, 0.6234], ["C", "1a", 0.1132, 0.7909, 0.22], ["C", "1a", 0.1351, 0.8321, 0.0531], ["C", "1a", 0.3182, 0.8183, 0.9873], ["C", "1a", 0.7565, 0.6632, 0.7219], ["C", "1a", 0.9507, 0.5881, 0.6678], ["H", "1a", -0.0057, 0.6975, 0.0733], ["H", "1a", 0.0098, 0.0247, 0.8812], ["H", "1a", 0.0215, 0.0916, 0.0313], ["H", "1a", 0.1112, 0.4649, 0.4965], ["H", "1a", 0.0852, 0.7373, 0.9003], ["H", "1a", 0.1229, 0.8847, 0.2593], ["H", "1a", 0.184, 0.3841, 0.7364], ["H", "1a", 0.167, 0.6553, 0.5852], ["H", "1a", 0.193, 0.0138, 0.5669], ["H", "1a", 0.2071, 0.5932, 0.0197], ["H", "1a", 0.2162, 0.6726, 0.2552], ["H", "1a", 0.3355, 0.8427, 0.8683], ["H", "1a", 0.3368, 0.9093, 0.0224], ["H", "1a", 0.4161, 0.6972, 0.0237], ["H", "1a", 0.4228, 0.8463, 0.4265], ["H", "1a", 0.4351, 0.3475, 0.4193], ["H", "1a", 0.431, 0.2948, 0.98], ["H", "1a", 0.6151, 0.0969, 0.3338], ["H", "1a", 0.6348, 0.1384, 0.7799], ["H", "1a", 0.6481, 0.5911, 0.3375], ["H", "1a", 0.7045, 0.5711, 0.7483], ["H", "1a", 0.6872, 0.7648, 0.6406], ["H", "1a", 0.7322, 0.7084, 0.8214], ["H", "1a", 0.8663, 0.8855, 0.3065], ["H", "1a", 0.8684, 0.0118, 0.0504], ["H", "1a", 0.8674, 0.4206, 0.1917], ["H", "1a", 0.8877, 0.8764, 0.7516], ["H", "1a", 0.9169, 0.4543, 0.545], ["H", "1a", 0.9412, 0.6252, 0.4423], ["H", "1a", 0.9919, 0.351, 0.8047], ["H", "1a", 0.969, 0.8077, 0.5323], ["H", "1a", 1.0303, 0.4809, 0.8793], ["B", "1a", 0.108, 0.2591, 0.207], ["B", "1a", 0.3023, 0.2982, 0.311], ["B", "1a", 0.4139, 0.0626, 0.1882], ["B", "1a", 0.4443, 0.6625, 0.5915], ["B", "1a", 0.4431, 0.4526, 0.7992], ["B", "1a", 0.6293, 0.9822, 0.9633], ["B", "1a", 0.6324, 0.7757, 0.1746], ["B", "1a", 0.6411, 0.3728, 0.5691], ["B", "1a", 0.7551, 0.1434, 0.4381], ["B", "1a", 0.9505, 0.1722, 0.5489], ["O", "1a", 0.1097, 0.1229, 0.5833], ["O", "1a", 0.1431, 0.3591, 0.2663], ["O", "1a", 0.2327, 0.1108, 0.1844], ["O", "1a", 0.3207, 0.3894, 0.3883], ["O", "1a", 0.3765, 0.8236, 0.5315], ["O", "1a", 0.3877, 0.6159, 0.7374], ["O", "1a", 0.3859, 0.4142, 0.9442], ["O", "1a", 0.433, 0.1556, 0.2786], ["O", "1a", 0.4984, 0.8879, 0.2492], ["O", "1a", 0.5031, 0.0975, 0.0377], ["O", "1a", 0.5487, 0.3365, 0.717], ["O", "1a", 0.5651, 0.5485, 0.511], ["O", "1a", 0.6247, 0.2857, 0.4729], ["O", "1a", 0.6908, 0.0201, 0.819], ["O", "1a", 0.7016, 0.821, 0.0316], ["O", "1a", 0.7034, 0.615, 0.2355], ["O", "1a", 0.7309, 0.0532, 0.364], ["O", "1a", 0.8242, 0.3193, 0.5782], ["O", "1a", 0.9146, 0.081, 0.4819], ["O", "1a", 0.9473, 0.3116, 0.1734], ["O", "1a", 0.9504, 0.7796, 0.2794], ["O", "1a", 1.0053, 0.79, 0.7392], ["N", "1a", 0.1044, 0.7063, 0.0087], ["N", "1a", 0.98, 0.5298, 0.5295]], "relaxed_in": "r²SCAN+rVV10", "starting_structure": "a measured one from the Crystallography Open Database"}, "ground_state": {"method": "r²SCAN+rVV10", "program": "dft", "energy_above_hull_meV_per_atom": 43, "band_gap_eV": 6.02, "magnetic_order": "none"}, "notes_on_the_results": {"notes": ["Spin–orbit coupling doesn't change the gap in r²SCAN on this structure, and so is taken not to change HSE06's."]}, "run_times": {"this_property": ["HSE06 single point with band energies (74 atoms, 12 k-points, bands at 6 k-points): 84 s on 32 vCPUs (Intel Xeon).", "r²SCAN single point, 2 runs (74 atoms): 13 s (18 k-points) and 33 s (72 k-points) on 16 vCPUs (AMD EPYC).", "r²SCAN single point with band energies, 2 runs (74 atoms, 18 k-points): 41 s (bands at 97 k-points) and 58 s (bands at 15 k-points) on 16 vCPUs.", "r²SCAN+SOC single point with band energies (74 atoms, 18 k-points, with a search for the band edges over many further k-points): 2.5 min on 16 vCPUs (AMD EPYC).", "Together these used 2.1 vCPU-hours.", "Of these, the runs added for a study of the band edges with spin–orbit coupling (methods run: r²SCAN, r²SCAN+SOC) used 78 vCPU-minutes.", "A calculation may also rest on runs that weren't added for it."]}}